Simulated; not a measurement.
{"formula": "Sc3Rh2Sn", "space_group": "P4/mmm", "property": "Bader charges", "method": {"name": "r²SCAN, with Bader's analysis of the density", "program": "our DFT code", "known_error": "In our tests on over 100 crystals, our DFT code's and VASP's mean charges of an element differed by 0.01 e in the median, and by about 0.3 e at most, in perchlorates, where our DFT code's match a calculation with all the electrons."}, "notes": ["Sites are numbered by element in the order of the structure's list, and are given only where an element's atoms differ by 0.05 e or more.", "A Bader charge is not an oxidation state: in a salt it's usually smaller, and in an alloy it also counts how the atoms share the space.", "Our own script averages the atoms' charges, and gives any maximum of the density on a bond between two like atoms of a non-metal or metalloid to those atoms.", "Electrons between the atoms, as in an electride, count as an atom's unless the density has a maximum there.", "The values leave out spin–orbit coupling."], "structure": {"cell": {"a": 3.167, "c": 11.172}, "sites": [["Sc", "1a", 0, 0, 0], ["Sc", "2g", 0, 0, 0.2955], ["Rh", "2h", 0.5, 0.5, 0.1503], ["Sn", "1d", 0.5, 0.5, 0.5]], "relaxed_in": "r²SCAN", "starting_structure": "a calculated one from the Alexandria database"}, "values": {"mean_charges_e": {"Sc": 1.51, "Rh": -1.72, "Sn": -1.1}, "charges_of_unlike_sites_e": {"Sc1": 1.58, "Sc2": 1.48}, "mean_basin_volumes_Å3": {"Sc": 11.1, "Rh": 24.1, "Sn": 30.6}}, "ground_state": {"method": "r²SCAN", "program": "our DFT code", "energy_above_hull_meV_per_atom": 63, "magnetic_order": "none"}, "run_times": {"this_property": ["Our DFT code, r²SCAN single point with Bader charges (6 atoms, 726 k-points): 12 s on 4 vCPUs (AMD EPYC)."]}}